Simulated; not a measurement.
{"formula": "LaN", "space_group": "Fm-3m", "property": "sound speeds, the Debye temperature, and rough estimates of the thermal conductivity", "method": {"name": "Christoffel's equation for sound, starting from the crystal as relaxed in BEEF-vdW", "program": "VASP 6.6.1", "run_in": "BEEF-vdW", "by_quantity": ["Debye temperature, longitudinal speed of sound, transverse speed of sound: BEEF-vdW, from the elastic constants"], "in_general": "The elastic constants, from strained cells in the ground state's own method, give the speeds and the Debye temperature. Cahill's model gives the conductivity of a glass, and Slack's formula a rough one for the crystal, with no scattering calculated and the anharmonicity guessed from Poisson's ratio. In our test on 51 measured crystals, with r²SCAN's elastic constants, Slack's was typically off by a factor of 2.6, either way. The ground state's own program gives the stresses. Our own scripts fit the elastic constants to them, and apply the published formulas."}, "values": {"longitudinal_sound_speed_of_a_polycrystal_in_km/s": 5.56, "shear_sound_speed_of_a_polycrystal_in_km/s": 3.12, "Debye_mean_of_the_sound_speeds_in_km/s": 3.47, "highest_sound_speed_in_any_direction_in_km/s": 5.64, "lowest_sound_speed_in_any_direction_in_km/s": 2.96, "acoustic_impedance_of_a_polycrystal_in_MRayl": 37.4, "Debye_temperature_from_the_elastic_constants_in_K": 388, "least_lattice_thermal_conductivity_at_300_K_by_Cahill's_model_in_W/(m_K)": 0.83, "lattice_thermal_conductivity_at_300_K_by_Slack's_formula_in_W/(m_K)": 30.9}, "structure": {"cell": {"a": 5.327}, "sites": [["La", "4a", 0, 0, 0], ["N", "4b", 0.5, 0.5, 0.5]], "relaxed_in": "BEEF-vdW", "starting_structure": "a measured one from the Crystallography Open Database"}, "notes_on_the_results": {"notes": ["Sound, from the elastic constants by VASP's BEEF-vdW: in a polycrystal 5.56 km/s lengthwise and 3.12 in shear, from a bulk modulus of 120 GPa, a shear modulus of 65.5 GPa and a density of 6.72 g/cm³. Its acoustic impedance is 37.4 MRayl.", "The three waves' speeds in km/s are 5.44, 3.23 and 3.23 along a. Over all directions they range from 2.96 to 5.64.", "Debye temperature: 388 K, from a mean speed of 3.47 km/s, which is over the single crystal's directions and weights the slowest waves most.", "Cahill's model gives 0.83 W/(m K) at 300 K for the conductivity that its lattice would have as a glass, which is roughly the least that it could have.", "Slack's formula gives 31 W/(m K) at 300 K, for 2 atoms in the primitive cell and a Grüneisen parameter of 1.60, which is only guessed from Poisson's ratio, 0.27. No scattering of phonons was calculated."]}, "run_times": {"this_calculation": ["The learned potential PET-OMat, finite-difference Hessian to precondition DFT's relaxation, 2 runs (2 atoms): 1 s each on 4 vCPUs (Intel Xeon).", "VASP, BEEF-vdW relaxation in a fixed cell for the elastic constants, 2 runs (2 atoms, 22×22×22 k-mesh, 1 step): 89 s to 1.7 min each on 16 vCPUs.", "Together these used 52 vCPU-minutes."]}}